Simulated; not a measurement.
{"formula": "LaNi4Zn2", "space_group": "I4/mmm", "property": "electric field gradients and quadrupole couplings", "method": {"name": "r²SCAN", "program": "our DFT code", "known_error": "In our tests on 74 crystals, 83 quadrupole couplings of various elements lay typically 10% from the measured ones, and within 25% four times in five, though small ones can be far off."}, "notes": ["The gradients are for atoms at rest. Vzz is the tensor's principal value of largest size. A coupling is the size of eQVzz/h, for the isotope's tabulated quadrupole moment Q (Stone, IAEA, INDC(NDS)-0833, 2021).", "The gradient at Ni is less sure than the known error says. In our repeats of gradients over 0.3 × 10²¹ V/m² that passed our other checks, our DFT code's and VASP's sizes differed by over a quarter at 17 of 48 sites of Ni and 12 of 44 of Ir, against 4% of all others."], "caution": "Some of these results are doubtful; see the notes after them.", "values": {"sites": {"La": {"Vzz_1e21_V_per_m2": -13.4, "asymmetry": 0.0, "Vzz_axis": "along c", "isotope": "139La", "quadrupole_coupling_size_MHz": 66.9, "highest_NQR_line_MHz": 14.3}, "Ni": {"Vzz_1e21_V_per_m2": 4.02, "asymmetry": 0.16, "isotope": "61Ni", "quadrupole_coupling_size_MHz": 15.7, "highest_NQR_line_MHz": 7.9}, "Zn": {"Vzz_1e21_V_per_m2": -0.17, "asymmetry": 0.0, "isotope": "67Zn", "quadrupole_coupling_size_MHz": 0.504, "highest_NQR_line_MHz": 0.151}}}, "structure": {"cell": {"a": 6.249, "c": 5.07}, "sites": [["La", "2a", 0, 0, 0], ["Ni", "8h", 0.3079, 0.3079, 0], ["Zn", "4d", 0, 0.5, 0.25]], "relaxed_in": "r²SCAN", "starting_structure": "a calculated one from the Alexandria database"}, "ground_state": {"method": "r²SCAN", "program": "our DFT code", "energy_above_hull_meV_per_atom": 114, "magnetic_order": "none"}, "notes_on_the_results": {"notes": ["At Ni and Zn, a coarser mesh of k-points may change the gradient by up to a quarter, or by 0.04 × 10²¹ V/m² where it is small."]}, "run_times": {"this_property": ["Our DFT code, r²SCAN single point with electric field gradients (7 atoms, 16×16×16 k-mesh): 12 s on 16 vCPUs (AMD EPYC).", "Our DFT code, r²SCAN single point with electric field gradients (7 atoms, 13×13×13 k-mesh): 43 s on 4 vCPUs (Intel Xeon).", "Together these used 6.1 vCPU-minutes."]}}